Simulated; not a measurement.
{"formula": "K2Co3ScF12", "space_group": "C2/m", "property": "band gap", "method": {"name": "HSE06, without phonons or spin–orbit coupling", "program": "dft", "known_error": "In our tests on 44 magnetic insulators of 3d metals, HSE06 missed the measured gap, mostly an edge of absorption, by 0.7 eV on average, and was usually too wide."}, "notes": ["Whether the gap is direct is judged in the zone of the magnetic cell, which is twice as large as the crystal's primitive cell and folds its bands.", "HSE06 can hold up moments and open a false gap in a compound that is really a metal, as many with one d electron or a mixed valence are.", "The remaining notes are on the crystal's structure and ground state.", "r²SCAN+U can choose the wrong magnetic order, or give one to a crystal that really has none.", "With a U, an order of the d orbitals can distort a crystal far more than it really does."], "caution": "The crystal's structure or ground state is in some doubt; see the notes after the results.", "structure": {"cell": {"a": 12.654, "b": 7.38, "c": 7.507, "beta": 124.65}, "sites": [["K", "4i", 0.3405, 0, 0.6991], ["Co", "2a", 0, 0, 0], ["Co", "4e", 0.25, 0.25, 0], ["Sc", "2c", 0, 0, 0.5], ["F", "4i", 0.0655, 0, 0.308], ["F", "4i", 0.3223, 0, 0.0477], ["F", "8j", 0.1187, 0.1872, 0.065], ["F", "8j", 0.1346, 0.1884, 0.6755]], "relaxed_in": "r²SCAN+U (U = 2.3 eV on Co)", "starting_structure": "a calculated one from the Alexandria database"}, "values": {"band_gap_eV": 1.34, "gap_type": "direct", "least_direct_gap_eV": 1.34, "sizes_of_the_largest_moments_within_atomic_spheres_μB": {"Co": 3.19}}, "ground_state": {"method": "r²SCAN+U", "program": "dft", "energy_above_hull_meV_per_atom": 53, "band_gap_eV": 0.43, "magnetic_order": "antiferromagnetic", "kind_of_order_is_decided_in_this_method": false}, "notes_on_the_results": {"notes": ["The remaining notes are on the crystal's structure and ground state.", "The crystal's relaxation began in space group R-3m with 18 atoms in the primitive cell, and didn't keep that symmetry.", "The magnetic order is undecided, since the lowest states are too close to rank with confidence.", "Against the structure on which the magnetic orders were first compared, the lowest one's relaxation shifts atoms by up to 0.13 Å."]}, "run_times": {"this_property": ["HSE06 single point with band energies (36 atoms, 15 k-points, bands at 5 k-points, spin-polarised): 2.2 min on 32 vCPUs (Intel Xeon)."]}}